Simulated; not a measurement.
{"formula": "Ca2CoTaO6", "space_group": "P2_1/m", "property": "dielectric response", "method": {"name": "r²SCAN+U (U = 2.3 eV on Co) finite displacements for the vibrations and the Born charges, by forces and Berry phases, and HSE06 perturbation theory for the electronic permittivity, at 0 K, in its magnetic order", "program": "dft", "known_error": "In our tests of this method on magnetic insulators in which HSE06 gave a value, most of them with a U, the electronic permittivity was typically 5% from the measured one (12 crystals, whose mean errors reached 10%), and the static one typically 7% (15, many measured at room temperature, whose mean errors reached 21%)."}, "notes": ["Perturbation theory here doesn't take r²SCAN with spin, so the electronic permittivity is HSE06's, on the same structure.", "The indices and the reflectance, at normal incidence, hold well below the gap and above the vibrations, and the polarisability is by Clausius and Mossotti's relation. A single permittivity is a mean over directions, and the single index and the reflectance follow from the mean electronic permittivity. The principal indices are listed lowest first, and the birefringence is their spread.", "Tensors have x along a and y in the plane of a and b, and a Born tensor is that of the atom at its site's listed position, with a row for each direction of the field. An element's sites are numbered in the structure's order.", "The listed frequencies are harmonic, at Γ and transverse, with each degenerate set given once. Stability away from Γ wasn't calculated.", "The values leave out spin–orbit coupling.", "The remaining notes are on the crystal's structure and ground state.", "In our tests on oxides, the gap in r²SCAN with a U missed measured ones by 0.5 eV on average, and was about as often too wide as too narrow.", "r²SCAN+U can choose the wrong magnetic order, or give one to a crystal that really has none."], "values": {"static_permittivity": 53.3, "electronic_permittivity": 4.96, "ionic_permittivity": 48.4, "refractive_index": 2.23, "principal_refractive_indices": [2.133, 2.151, 2.389], "birefringence": 0.256, "reflectance_below_the_gap": 0.145, "electronic_polarisability_Å3_per_formula_unit": 15.8, "static_permittivity_tensor": [[23.2, 0, 1.1], [0, 112, 0], [1.1, 0, 24.5]], "electronic_permittivity_tensor": [[4.55, 0, -0.02], [0, 5.71, 0], [-0.02, 0, 4.62]], "born_charges_e": [{"site": "Ca1", "mean": 2.4, "tensor": [[2.63, 0, 0.16], [0, 2.37, 0], [0.16, 0, 2.2]]}, {"site": "Ca2", "mean": 2.46, "tensor": [[2.29, 0, -0.11], [0, 2.4, 0], [-0.24, 0, 2.68]]}, {"site": "Co", "mean": 4.66, "tensor": [[3.77, 0.35, -0.32], [-0.87, 6.32, 0.31], [0.25, 0.12, 3.88]]}, {"site": "Ta", "mean": 7.08, "tensor": [[7.0, -0.75, 0.5], [0.64, 7.02, 0.18], [-0.4, -0.05, 7.22]]}, {"site": "O1", "mean": -2.88, "tensor": [[-1.88, 0, -0.03], [0, -5.14, 0], [0.13, 0, -1.63]]}, {"site": "O2", "mean": -2.97, "tensor": [[-1.91, 0, 0.02], [0, -5.23, 0], [-0.16, 0, -1.75]]}, {"site": "O3", "mean": -2.67, "tensor": [[-3.21, 0.1, 1.2], [0.1, -1.93, 0.02], [1.34, -0.04, -2.87]]}, {"site": "O4", "mean": -2.7, "tensor": [[-2.73, 0.14, -1.31], [0.12, -1.94, 0.22], [-1.21, 0.26, -3.43]]}], "infrared_active_frequencies_cm-1": [83, 106, 120, 127, 140, 160, 165, 178, 199, 210, 217, 234, 243, 257, 261, 274, 280, 288, 296, 305, 316, 337, 339, 355, 416, 421, 429, 467, 534, 545, 560, 580, 623], "permittivity_that_each_adds": [18.8, 2.84, 0.08, 0.27, 0.04, 0.06, 9.42, 2.73, 1.18, 0.7, 0.61, 0.03, 2.52, 2.63, 0.27, 0.02, 0.99, 0.74, 0.61, 0.42, 0.06, 0.26, 1.17, 0.17, 0.05, 0.08, 0.13, 0.11, 0.0, 0.06, 0.54, 0.38, 0.37], "other_optical_frequencies_cm-1": [155, 169, 191, 194, 203, 206, 232, 235, 263, 299, 314, 337, 344, 354, 441, 446, 464, 470, 483, 579, 593, 690, 776, 879], "highest_polar_longitudinal_frequency_cm-1": 769}, "structure": {"cell": {"a": 5.438, "b": 7.618, "c": 5.608, "beta": 90.27}, "sites": [["Ca", "2e", 0.0138, 0.25, 0.4364], ["Ca", "2e", 0.4869, 0.25, 0.9572], ["Co", "2a", 0, 0, 0], ["Ta", "2d", 0.5, 0, 0.5], ["O", "2e", 0.5963, 0.25, 0.5302], ["O", "2e", 0.9188, 0.25, 0.0206], ["O", "4f", 0.2102, 0.0454, 0.6991], ["O", "4f", 0.3027, 0.0491, 0.212]], "relaxed_in": "r²SCAN+U (U = 2.3 eV on Co)", "starting_structure": "a calculated one from the Materials Project"}, "ground_state": {"method": "r²SCAN+U", "program": "dft", "energy_above_hull_meV_per_atom": 37, "magnetic_order": "antiferromagnetic", "kind_of_order_is_decided_in_this_method": false}, "notes_on_the_results": {"notes": ["Of the 48.4 that the ions add to the mean permittivity, 18.8 comes from the vibration at 83 cm⁻¹ (kinetic energy 74% Co and 17% Ta) and 9.42 from that at 165 cm⁻¹ (42% O, 37% Ta and 17% Co). The polar vibrations' mean frequency, weighted by what each adds and taken over inverse squares, is 115 cm⁻¹.", "The lowest optical vibration's kinetic energy is 74% Co and 17% Ta, and the highest one's 100% O.", "The structure's symmetry forbids piezoelectricity.", "For comparison, the crystal was relaxed again and calculated wholly in PBEsol, with a U of 3.32 eV on Co. Its volume there is 1.0% smaller. Its gap on the k-mesh is then 1.33 eV. That gives a mean electronic permittivity of 6.83 and a static one of 77.8, with the lowest vibration at 67 cm⁻¹. That relaxation, and any run in PBEsol with phonons or Berry phases, count in this record's times, but not in its values."]}, "run_times": {"this_property": ["r²SCAN+U finite-difference Γ-point phonons with their ground state (40 atoms, 36 k-points, spin-polarised): 74 min on 16 vCPUs (Intel Xeon).", "r²SCAN+U single point with Berry-phase polarisation, 35 runs (40 atoms, 60 k-points, spin-polarised): 47 s to 3.8 min each on 16 vCPUs, summing to 71 min.", "HSE06 single point (40 atoms, 12 k-points, spin-polarised): 11 min on 16 vCPUs (Intel Xeon).", "HSE06 DFPT permittivity and Born charges with their ground state (40 atoms, 12 k-points, further k-points of its own for the field's response, spin-polarised): 26 min on 32 vCPUs (Intel Xeon).", "PBEsol+U single point, 3 runs (40 atoms, spin-polarised): from 9 s (24 k-points) to 48 s (90 k-points) on 16 vCPUs, summing to 85 s.", "PBEsol+U search for the lowest filling of the orbitals (40 atoms, 6 k-points, spin-polarised, light settings): 3.1 min on 4 vCPUs (Intel Xeon).", "PBEsol+U relaxation (40 atoms, 24 k-points, spin-polarised, 5 steps): 44 s on 16 vCPUs (Intel Xeon).", "PBEsol+U single point with band energies, 3 runs (40 atoms, 90 k-points, spin-polarised): from 39 s (bands at 64 k-points) to 2.2 min (bands at 75 k-points) on 16 vCPUs, summing to 4.3 min.", "PBEsol+U DFPT Γ-point phonons, permittivity and Born charges with their ground state (40 atoms, 48 k-points, further k-points of its own for the field's response, spin-polarised): 12 min on 16 vCPUs (AMD EPYC).", "PBEsol+U DFPT Γ-point phonons with their ground state (40 atoms, 210 k-points, spin-polarised): 72 min on 16 vCPUs (Intel Xeon).", "Together these used 80 vCPU-hours."]}}